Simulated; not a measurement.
{"formula": "NaP", "space_group": "P2_12_12_1", "property": "point defect", "of": {"defect": "Ge on P's site", "site": ["P", "4a", 0.1543, 0.1798, 0.1166]}, "method": {"name": "HSE06 supercell at one k-point, with the atoms held where r²SCAN left them after a search in PBEsol, and corrected for its size", "program": "VASP 6.6.1, with our DFT code for the band gap and the permittivities, and pydefect 0.10.1 for the correction"}, "notes": ["Only the nearest neighbours are listed, so longer bonds may be left out.", "The remaining notes are on the crystal's structure and ground state.", "The gap in r²SCAN is typically 20 to 30% too narrow, by our tests."], "caution": "Some of these results are doubtful; see the notes after them.", "values": {"host_band_gap_eV": 1.55, "stable_charges": [1, 0, -1], "transition_levels": [{"charges": "+1/0", "above_valence_band_eV": 0.18, "below_conduction_band_eV": 1.37}, {"charges": "0/-1", "above_valence_band_eV": 0.61, "below_conduction_band_eV": 0.94}]}, "structure": {"cell": {"a": 5.605, "b": 6.02, "c": 10.084}, "sites": [["Na", "4a", 0.1149, 0.1125, 0.4185], ["Na", "4a", 0.1557, 0.3349, 0.7843], ["P", "4a", 0.1121, 0.5566, 0.5338], ["P", "4a", 0.1543, 0.1798, 0.1166]], "relaxed_in": "r²SCAN", "starting_structure": "a measured one from the Crystallography Open Database"}, "ground_state": {"method": "r²SCAN", "program": "our DFT code", "energy_above_hull_meV_per_atom": 0, "magnetic_order": "none"}, "notes_on_the_results": {"notes": ["Charges from +1 to −1 were calculated, in a supercell of 64 atoms whose images lie 11.7 Å apart. There, at one mean-value k-point, away from Γ, VASP relaxed ten defect structures with PBEsol, and then, with r²SCAN, the best at each charge that the defect held. A relaxation stops, often at its first step in the second functional, once it is predicted to gain under 4 meV more in the first or 8 meV in the second, and that gain is counted. One that runs out of steps may have up to 50 meV left. The size correction (after Kumagai and Oba) uses a static permittivity of 10.4 to 14.3 by axis. Of two sites it is on the one that is lowest at a charge of −1, by 0.14 eV in PBEsol. Its other charges were started only there, and on another site its levels may differ.", "VASP then ran HSE06 on four of the defect's structures and on the perfect cell, with the atoms held. Those are the states that were stable in r²SCAN or might become so, and the hybrid hasn't tested any other charge. The valence-band top is the perfect cell's highest level, moved by r²SCAN's step from its k-point to the true top, and the gap of 1.6 eV is HSE06's by our DFT code.", "As the Fermi level rises through the gap, the defect's charge goes from +1 to 0, then −1. (+1/0) lies 0.18 eV above the valence-band top and 1.37 eV below the conduction-band bottom. (0/−1) lies 0.61 eV above the valence-band top and 0.94 eV below the conduction-band bottom.", "Counting from the valence-band top, the study from r²SCAN's energies, in the same gap, has (+1/0) at 0.09 eV; (0/−1) at 0.65 eV.", "At a charge of −1, it has 2 P at 2.42 Å, where P had 2 P at 2.22 to 2.25 Å. At a charge of 0, with one unpaired electron and 63% of the atoms' spin on one Ge, it has 2 P at 2.39 Å, where P had 2 P at 2.22 to 2.25 Å. At a charge of +1, it has 3 P at 2.39 to 2.59 Å, where P had 2 P at 2.22 to 2.25 Å, and lies 0.5 Å off the site, and one P atom has moved 0.9 Å towards the defect's site.", "Another form of this crystal is 4 meV per atom lower, so this one may be unstable to a distortion that this supercell can't hold."], "on_the_method": {"known_error": "Only two deep acceptors' levels were checked, which were 0.06 and 0.13 eV deeper than measured."}}, "run_times": {"this_property": ["Our DFT code, r²SCAN single point (16 atoms, 36 k-points): 12 s on 4 vCPUs (AMD EPYC).", "Our DFT code, HSE06 single point (16 atoms, 75 k-points): 2.2 min on 16 vCPUs (AMD EPYC).", "Our DFT code, r²SCAN single point with band energies (16 atoms, 75 k-points, bands at 4 k-points): 16 s on 4 vCPUs (AMD EPYC).", "Our DFT code, r²SCAN DFPT Γ-point phonons, permittivity and Born charges with their ground state (16 atoms, 64 k-points, further k-points of its own for the field's response): 80 s on 16 vCPUs (AMD EPYC).", "pydefect, finite-size charge corrections, 31 runs: 2 to 5 s each on 4 vCPUs (AMD EPYC), summing to 1.7 min.", "Its runs, timed or not, include those on the perfect crystal, and the semilocal search for the defect's structures."]}}